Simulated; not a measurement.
{"formula": "Pd12PtCu6", "space_group": "R-3", "property": "relaxed structure and formation energy", "method": {"name": "r²SCAN", "program": "dft", "known_error": "On alloys and other crystals with few anions or none in our tests, it missed measured formation enthalpies by 0.05 eV per atom and volumes by 1.5% on average. Its competing phases and elements may have used any of our builds. Put on one zero, their energies agreed within 0.13 meV per atom in nine of ten, but about one magnetic run in fifty ended in another state."}, "notes": ["A learned potential took the relaxation's first steps, and DFT finished it. No distortion of lower symmetry was looked for, except any that an order of spins or orbitals brings, so the crystal may be unstable against one.", "The values with spin–orbit coupling rest on a further run, with no atom moved. All the others leave it out.", "The hull is built from a list of measured and predicted phases of these elements, in the same method. Most of those were relaxed by a learned potential and then loosely by DFT, which in a few left the potential's cell as it was.", "In our tests the cohesive energies of 22 transition metals missed by 0.4 eV per atom on average, and a compound carries its elements' errors in proportion.", "The states at the Fermi level are averaged over about 0.1 eV.", "A label such as Pd1 counts that element's sites, in the structure's order.", "The formation energy is relative to fcc Pd (ferromagnetic in r²SCAN, unlike the real metal; the moments lower that metal by about 10 meV per Pd atom), fcc Pt and fcc Cu.", "Our list of phases has no other structure of this formula, so none was compared."], "structure": {"cell": {"a": 11.773, "c": 6.628}, "sites": [["Pd", "18f", 0.0142, 0.1424, 0.6637], ["Pd", "18f", 0.0662, 0.5608, 0.6712], ["Pt", "3a", 0, 0, 0], ["Cu", "18f", 0.0342, 0.2809, 0.3308]], "relaxed_in": "r²SCAN", "before_relaxation": {"source": "a calculated one from the Alexandria database", "space_group": "R-3", "cell": {"a": 11.926, "c": 6.694}, "sites": [["Pd", "18f", 0.0144, 0.1423, 0.664], ["Pd", "18f", 0.0665, 0.5608, 0.6707], ["Pt", "3a", 0, 0, 0], ["Cu", "18f", 0.0343, 0.281, 0.3315]]}}, "values": {"formation_energy_eV_per_atom": -0.068, "energy_above_hull_meV_per_atom": 19, "cohesive_energy_eV_per_atom": 4.19, "band_gap_eV": 0.0, "states_at_fermi_level_per_eV_per_atom": 1.17, "unenhanced_sommerfeld_coefficient_mJ_per_K2_per_mol_of_atoms": 2.75, "density_g_per_cm3": 11.61, "volume_Å3_per_atom": 13.96, "magnetic_order": "none", "formation_energy_with_spin_orbit_eV_per_atom": -0.069, "band_gap_with_spin_orbit_eV": 0.0, "states_at_fermi_level_with_spin_orbit_per_eV_per_atom": 1.14, "dimensions_of_bonding": 3, "is_polar": false, "nearest_neighbours_Å": {"Pd–Pd": 2.64, "Pd–Cu": 2.65, "Pd–Pt": 2.74}, "neighbours": {"Pd1": "7 Pd at 2.64 to 2.78 Å, 4 Cu at 2.65 to 2.74 Å and 1 Pt at 2.74 Å [cuboctahedron]", "Pd2": "6 Pd at 2.64 to 2.78 Å, 5 Cu at 2.66 to 2.71 Å and 1 Pt at 2.74 Å [cuboctahedron]", "Pt": "12 Pd at 2.74 Å [cuboctahedron]", "Cu": "9 Pd at 2.65 to 2.74 Å and 3 Cu (2 at 2.69 and 1 at 2.72 Å) [cuboctahedron]"}, "shortest_distances_of_other_pairs_Å": {"Pt–Cu": 3.82}, "lowest_mixture_of_other_formulas": [{"formula": "PdCu", "space_group": "Pm-3m", "share_of_atoms": 0.526, "formation_energy_eV_per_atom": -0.124, "structure_is_from": "the Materials Project"}, {"formula": "Pd6PtCu", "space_group": "Fm-3m", "share_of_atoms": 0.421, "formation_energy_eV_per_atom": -0.051, "structure_is_from": "OQMD"}, {"formula": "Pd", "share_of_atoms": 0.053}], "energy_above_that_mixture_meV_per_atom": 19}, "notes_on_the_results": {"notes": ["The relaxed crystal is itself among the listed phases, one from Alexandria.", "No lower state came from starting with parallel or opposed spins."]}, "run_times": {"relaxation_and_ground_state": ["The learned potential PET-MAD, first guess at the structure, which DFT may not use (19 atoms): 12 s on 4 vCPUs (Intel Xeon).", "r²SCAN single point, 8 runs (19 atoms): from 28 s (135 k-points, light settings) to 3.8 min (135 k-points, spin-polarised, light settings) on 4 vCPUs, summing to 14 min.", "r²SCAN single point, 2 runs (19 atoms): 10 s (135 k-points, spin-polarised, light settings) and 45 s (392 k-points) on 16 vCPUs (AMD EPYC).", "r²SCAN relaxation (19 atoms, 175 k-points, 4 steps): 40 s on 16 vCPUs (AMD EPYC).", "r²SCAN single point with band energies (19 atoms, 200 k-points, bands at 154 k-points): 21 s on 16 vCPUs (AMD EPYC).", "r²SCAN single point with density of states (19 atoms, 80 k-points, 640-point k-mesh for the density of states): 58 s on 4 vCPUs (Intel Xeon 6975P-C).", "r²SCAN+SOC single point with density of states (19 atoms, 80 k-points, 640-point k-mesh for the density of states): 84 s on 16 vCPUs (AMD EPYC).", "Together these used 1.9 vCPU-hours."]}}